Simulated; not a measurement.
{"formula": "CuIn2F8", "space_group": "C2/m", "property": "magnetic ground state among collinear orders", "method": {"name": "r²SCAN+U (U = 3 eV on Cu)", "program": "dft", "known_error": "It can choose the wrong order, or give one to a crystal that really has none, and on three antiferromagnets of divalent Cu in our tests, r²SCAN with a U made the strongest coupling 1.3 to 1.9 times the measured one. Its competing phases and elements may have used any of our builds. Put on one zero, their energies agreed within 0.13 meV per atom in nine of ten, but about one magnetic run in fifty ended in another state."}, "notes": ["The moments are spins alone, and a site's is that within a sphere whose radius is about 0.4 of its atom's shortest bond.", "A label such as F1 counts that element's sites, in the structure's order.", "In our tests on five chlorides and bromides, the gap in r²SCAN with a U was up to 1.5 eV too narrow. We have tested no fluoride, whose gap may be several eV too narrow."], "caution": "Some of these results are doubtful; see the notes after them.", "structure": {"cell": {"a": 8.78, "b": 6.645, "c": 4.91, "beta": 104.29}, "sites": [["Cu", "2a", 0, 0, 0], ["In", "4i", 0.3196, 0, 0.5717], ["F", "4i", 0.1433, 0, 0.7802], ["F", "4i", 0.4343, 0, 0.2398], ["F", "8j", 0.1496, 0.1959, 0.2831]], "relaxed_in": "r²SCAN+U (U = 3 eV on Cu)", "starting_structure": "a calculated one from the Alexandria database"}, "values": {"magnetic_order": "antiferromagnetic", "kind_of_order_is_decided_in_this_method": true, "net_moment_μB_per_formula_unit": 0.0, "site_moments_μB": {"Cu": [0.82, -0.82], "F1": [0.04, -0.04]}, "list_of_orders": [{"order": "the ground state's order (spins opposed in all of the Cu–Cu pairs at 4.91 Å and all at 5.51 Å)", "energy_meV_per_magnetic_atom": -1.4}, {"order": "spins opposed in none of the Cu–Cu pairs at 4.91 Å and all at 5.51 Å", "energy_meV_per_magnetic_atom": -1.2}, {"order": "spins opposed in all of the Cu–Cu pairs at 4.91 Å and half at 5.51 Å", "energy_meV_per_magnetic_atom": -0.9}, {"order": "spins opposed in none of the Cu–Cu pairs at 4.91 Å and half at 5.51 Å", "energy_meV_per_magnetic_atom": -0.6}, {"order": "parallel spins", "energy_meV_per_magnetic_atom": 0}]}, "ground_state": {"method": "r²SCAN+U", "program": "dft", "energy_above_hull_meV_per_atom": 26}, "notes_on_the_results": {"notes": ["By their coarse meshes of k-points, the list's energies can be several meV off.", "Spins are opposed in all of the Cu–Cu pairs at 4.91 Å and in all at 5.51 Å.", "This is the lowest state found from seven collinear starts. The list's distances and energies, per Cu, are from rougher runs with fewer k-points, on the structure relaxed from parallel spins. With the full k-points, and relaxed only where that promised a gain, this state lies 1.4 meV per Cu below parallel spins. Relaxing this order promised next to no gain, so its structure is the one to which the parallel start relaxed. The list leaves out further states, from −0.3 up.", "The electrons with a U may settle in several states, and this is the lowest that a search found in this cell."]}}